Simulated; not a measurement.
{"formula": "FeTh2S5", "space_group": "C2/c", "property": "Bader charges", "method": {"name": "r²SCAN, with Bader's analysis of the density", "program": "our DFT code", "known_error": "In our tests on over 100 crystals, our DFT code's and VASP's mean charges of an element differed by 0.01 e in the median, and by about 0.3 e at most, in perchlorates, where our DFT code's match a calculation with all the electrons."}, "notes": ["A Bader charge is not an oxidation state: in a salt it's usually smaller, and in an alloy it also counts how the atoms share the space.", "Our own script averages the atoms' charges, and gives any maximum of the density on a bond between two like atoms of a non-metal or metalloid to those atoms.", "The values leave out spin–orbit coupling.", "The remaining notes are on the crystal's structure and ground state.", "r²SCAN can choose the wrong magnetic order, or give one to a crystal that really has none."], "caution": "The crystal's structure or ground state is in some doubt; see the notes after the results.", "values": {"mean_charges_e": {"Fe": 1.11, "Th": 2.4, "S": -1.18}, "mean_basin_volumes_Å3": {"Fe": 11.1, "Th": 19.8, "S": 24.5}}, "structure": {"cell": {"a": 15.027, "b": 6.45, "c": 7.192, "beta": 97.11}, "sites": [["Fe", "4c", 0.25, 0.25, 0], ["Th", "8f", 0.1066, 0.2221, 0.5776], ["S", "4e", 0, 0.0734, 0.25], ["S", "8f", 0.0914, 0.3729, 0.9331], ["S", "8f", 0.2211, 0.0733, 0.3103]], "relaxed_in": "r²SCAN", "starting_structure": "a calculated one from the Materials Project"}, "ground_state": {"method": "r²SCAN", "program": "our DFT code", "energy_above_hull_meV_per_atom": 20, "magnetic_order": "antiferromagnetic"}, "notes_on_the_results": {"notes": ["The remaining notes are on the crystal's structure and ground state.", "Without a U, the gap in r²SCAN of a compound with moments on an open d shell can be several times too narrow."]}, "run_times": {"this_property": ["Our DFT code, r²SCAN single point with Bader charges (16 atoms, 120 k-points, spin-polarised): 52 s on 16 vCPUs (AMD EPYC)."]}}